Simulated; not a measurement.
{"material": "amorphous Si₈₁N₁₉ at 2.413 g/cm³", "family": "covalent amorphous films", "design": {"base": "Si", "second": "N", "second_percent": 19, "third": null, "third_percent": 0, "fourth": null, "fourth_percent": 0, "packing": 97}, "nominal_atomic_percent": {"N": 19.0, "Si": 81.0}, "method": "One cell of this glass, which learned potentials quenched from the melt and DFT then relaxed. One cell's values scatter about the glass's. Springs hindered gas molecules from forming while it was hot, and where there is Si they also hinder any O from bonding to C or H. The density is an input. So fast a quench leaves far more dangling bonds than a real film has, and the composition may really crystallise or unmix. VASP then calculated the cells in r²SCAN+rVV10 at one k-point, without spin. A cell counts as relaxed if no force is over 0.15 eV/Å. A learned potential proposes how the ions follow a strain or a field, and directions in which it slides are pinned. That can leave one cell's modulus a fifth too high. The moduli are Voigt's averages, an upper bound. Neighbours are counted within 0.4 Å of the sum of their covalent radii but not across four-membered rings, and their means are over the atoms other than hydrogen. The mean bond length averages each kind of bond's median, and leaves out bonds to hydrogen. The formation energy is from the elements' crystals and molecules, whose runs had their own cutoff and k-meshes, with no correction. The electrons' responses are plain r²SCAN's. The spectrum is of independent electrons on a finer mesh, with the empty bands raised by HSE06's shift. The index is at 633 nm, from ε∞ in a finite field, with that spectrum's dispersion. A defect's absorption can pull a cell's index below √ε∞.", "check_against_measurements": {"summary": "Against measurements on deposited films, at their measured densities, this method's mean error, and its root-mean-square error in a change, were: Young's modulus 15% high and 31% (9 cases, and 4 with no value); index 31% high and 76% (10 cases, and 7 with no value); dielectric constant κ 4% low and 23% (13 cases, and 1 with no value). Over amorphous materials of all sorts, they were 1% high and 2% for 50 bond lengths, and 1% high and 13% for 53 coordination numbers. The index did no better than predicting no change. No formation energy or thermal conductivity was compared.", "properties": {"Young's modulus": {"bar": "missed, with an error in a change of 31%, against a bar of 22% and 143% for predicting no change", "least_change_taken_as_resolved": "37%"}, "dielectric constant κ": {"bar": "missed, with an error in a change of 23%, against a bar of 15% and 40% for predicting no change", "least_change_taken_as_resolved": "27%"}, "mean bond length": {"bar": "missed, with an error in a change of 2.7% among films, against a bar of 2% and 22% for predicting no change", "least_change_taken_as_resolved": "4%"}, "mean coordination number": {"bar": "missed, with an error in a change of 13% (15% among films), against a bar of 10% and 69% for predicting no change", "least_change_taken_as_resolved": "17%"}}, "failed": {"refractive index": "an error in a change of 76%, against a bar of 3.5% and 18% for predicting no change"}}, "atoms_in_the_cell": {"N": 20, "Si": 83}, "density_g_per_cm3": 2.413, "youngs_modulus_gpa": 135.202, "mean_coordination": 3.748, "mean_bond_length_angstrom": 2.183, "formation_energy_ev_per_atom": -0.12, "pressure_gpa": -1.681, "bulk_modulus_gpa": 81.964, "shear_modulus_gpa": 55.181, "electronic_dielectric_constant": 12.245, "hse06_gap_between_levels_at_gamma_ev": 0.933, "failures": [], "structure_from_the_learned_potential": {"cubic_cell_side_angstrom": 12.157, "positions_angstrom": {"N": [[11.559, 11.013, 0.349], [3.604, 0.494, 11.922], [7.486, 0.414, 11.53], [8.256, 4.373, 8.045], [9.78, 4.132, 6.156], [8.793, 10.066, 11.759], [11.489, 6.14, 5.144], [0.692, 1.377, 0.107], [11.071, 9.165, 10.323], [2.235, 10.804, 1.22], [1.062, 8.145, 3.752], [0.413, 11.995, 2.703], [1.392, 10.159, 9.557], [0.258, 6.532, 10.453], [3.653, 9.776, 11.25], [11.18, 4.639, 8.617], [11.305, 3.911, 11.306], [1.092, 8.758, 11.982], [6.228, 10.306, 10.344], [9.781, 6.821, 7.3]], "Si": [[7.826, 1.158, 6.648], [7.939, 1.628, 2.416], [11.848, 8.726, 2.741], [3.568, 3.076, 1.94], [2.965, 1.491, 3.573], [3.402, 5.659, 11.677], [4.506, 1.962, 0.123], [9.505, 11.104, 4.194], [5.244, 4.703, 2.306], [0.561, 8.586, 7.003], [2.056, 0.933, 11.191], [3.315, 5.788, 8.485], [10.825, 7.486, 6.046], [0.9, 2.019, 4.673], [11.998, 9.668, 8.925], [0.696, 9.968, 0.974], [9.815, 5.074, 7.615], [7.009, 5.438, 10.817], [5.525, 6.254, 0.432], [10.235, 5.505, 1.6], [7.246, 10.891, 11.675], [9.964, 12.112, 9.597], [2.712, 7.562, 6.882], [2.85, 12.042, 7.295], [1.951, 2.941, 9.89], [8.65, 7.791, 8.307], [4.557, 7.741, 8.69], [11.902, 1.048, 8.729], [11.845, 0.392, 1.166], [7.278, 11.695, 3.313], [10.232, 1.966, 1.858], [6.843, 1.685, 0.381], [5.979, 10.489, 1.467], [2.134, 9.512, 4.255], [1.971, 4.445, 0.961], [1.66, 3.494, 6.368], [8.607, 10.254, 8.237], [0.294, 5.135, 2.367], [6.675, 8.173, 1.414], [11.856, 7.94, 11.334], [1.998, 6.773, 10.104], [0.239, 3.373, 8.263], [10.411, 10.549, 11.244], [8.174, 3.489, 6.51], [11.347, 11.43, 7.408], [8.638, 8.382, 0.08], [4.725, 1.878, 5.108], [11.589, 3.228, 3.379], [4.056, 3.613, 10.573], [1.648, 11.855, 9.318], [3.723, 10.993, 0.35], [6.674, 4.972, 8.502], [6.393, 10.926, 8.696], [8.942, 6.756, 10.461], [9.888, 8.815, 4.202], [5.076, 9.03, 10.593], [4.848, 10.804, 6.825], [7.945, 3.382, 11.366], [7.763, 7.676, 3.549], [5.122, 3.108, 8.535], [10.432, 4.777, 4.706], [8.179, 1.348, 10.203], [0.635, 3.1, 11.758], [0.814, 6.454, 4.205], [4.106, 8.94, 5.527], [6.153, 0.077, 5.353], [3.483, 2.186, 7.053], [9.256, 11.507, 6.43], [8.705, 5.508, 3.327], [2.179, 9.069, 10.668], [5.966, 7.478, 5.17], [6.151, 3.763, 5.197], [6.488, 7.13, 7.498], [6.555, 1.159, 8.596], [7.209, 3.736, 3.143], [11.827, 12.085, 4.3], [1.066, 10.792, 5.97], [10.604, 7.639, 1.045], [9.968, 3.673, 0.252], [2.09, 11.479, 2.814], [4.781, 5.547, 4.521], [11.158, 5.327, 10.24], [2.577, 5.583, 5.514]]}}, "structure_relaxed_by_dft": {"cubic_cell_side_angstrom": 12.157, "positions_angstrom": {"N": [[11.529, 11.035, 0.348], [3.594, 0.496, 11.927], [7.524, 0.44, 11.542], [8.27, 4.379, 8.044], [9.802, 4.123, 6.16], [8.766, 10.066, 11.725], [11.514, 6.126, 5.134], [0.69, 1.404, 0.113], [11.068, 9.178, 10.315], [2.191, 10.833, 1.208], [1.051, 8.139, 3.73], [0.405, 12.046, 2.7], [1.403, 10.127, 9.576], [0.262, 6.557, 10.453], [3.658, 9.747, 11.31], [11.207, 4.633, 8.618], [11.315, 3.921, 11.309], [1.056, 8.774, 11.995], [6.177, 10.389, 10.344], [9.806, 6.823, 7.287]], "Si": [[7.857, 1.148, 6.633], [7.933, 1.632, 2.433], [11.822, 8.751, 2.764], [3.582, 3.068, 1.965], [2.978, 1.468, 3.586], [3.4, 5.666, 11.725], [4.504, 1.959, 0.134], [9.494, 11.095, 4.193], [5.273, 4.689, 2.302], [0.592, 8.559, 6.981], [2.031, 0.905, 11.193], [3.337, 5.807, 8.526], [10.85, 7.484, 6.02], [0.898, 2.053, 4.657], [12.021, 9.625, 8.918], [0.657, 9.977, 0.979], [9.837, 5.073, 7.613], [6.988, 5.447, 10.802], [5.529, 6.228, 0.446], [10.203, 5.532, 1.573], [7.227, 10.923, 11.668], [9.953, 12.132, 9.571], [2.706, 7.4, 6.823], [2.845, 12.046, 7.312], [1.977, 2.907, 9.871], [8.666, 7.776, 8.305], [4.576, 7.75, 8.76], [11.918, 1.012, 8.699], [11.823, 0.423, 1.154], [7.265, 11.693, 3.321], [10.206, 1.992, 1.849], [6.843, 1.701, 0.392], [5.971, 10.502, 1.466], [2.139, 9.489, 4.233], [1.981, 4.437, 0.987], [1.669, 3.516, 6.35], [8.571, 10.256, 8.237], [0.257, 5.148, 2.303], [6.658, 8.166, 1.409], [11.832, 7.945, 11.337], [2.037, 6.773, 10.16], [0.255, 3.358, 8.264], [10.388, 10.564, 11.224], [8.202, 3.464, 6.524], [11.344, 11.371, 7.403], [8.623, 8.39, 0.073], [4.736, 1.872, 5.123], [11.577, 3.241, 3.36], [4.056, 3.619, 10.594], [1.664, 11.821, 9.348], [3.706, 10.997, 0.362], [6.679, 4.978, 8.489], [6.372, 10.989, 8.707], [8.964, 6.727, 10.474], [9.873, 8.801, 4.199], [5.124, 9.027, 10.642], [4.835, 10.784, 6.846], [7.93, 3.4, 11.362], [7.755, 7.663, 3.544], [5.11, 3.128, 8.553], [10.433, 4.786, 4.708], [8.173, 1.366, 10.189], [0.666, 3.124, 11.743], [0.815, 6.423, 4.139], [4.097, 8.895, 5.573], [6.154, 0.061, 5.376], [3.481, 2.204, 7.053], [9.254, 11.468, 6.428], [8.709, 5.512, 3.341], [2.19, 9.061, 10.714], [5.969, 7.468, 5.181], [6.187, 3.743, 5.216], [6.488, 7.146, 7.516], [6.566, 1.204, 8.567], [7.219, 3.732, 3.151], [11.825, 12.125, 4.299], [1.085, 10.807, 5.97], [10.58, 7.676, 1.052], [9.952, 3.698, 0.234], [2.072, 11.479, 2.813], [4.819, 5.518, 4.501], [11.182, 5.333, 10.237], [2.573, 5.541, 5.354]]}}, "run_times": ["melt and quenches on learned NEPs in LAMMPS, and an anneal on PET-MAD-S 1.6, 6 runs (97 to 104 atoms): 3,453 to 4,203 s each on 4 vCPUs (AMD EPYC).", "r²SCAN+rVV10 relaxation in VASP, 6 runs (97 to 104 atoms): 457 to 1,343 s each on 16 vCPUs (AMD EPYC).", "r²SCAN response to a field in VASP, 2 runs (103 to 104 atoms): 2,621 to 5,636 s each on 16 vCPUs (AMD EPYC).", "r²SCAN+rVV10 force constants in VASP, 2 runs (103 to 104 atoms): 867 to 957 s each on 16 vCPUs (AMD EPYC).", "r²SCAN+rVV10 elastic constants in VASP, 6 runs (97 to 104 atoms): 906 to 2,067 s each on 16 vCPUs (AMD EPYC, Intel Xeon).", "HSE06 levels in VASP, 4 runs (97 to 104 atoms): 115 to 143 s each on 16 vCPUs (AMD EPYC).", "r²SCAN optical spectrum in VASP, 4 runs (97 to 104 atoms): 624 to 806 s each on 16 vCPUs (AMD EPYC).", "r²SCAN response to a field in VASP, with no result, 2 runs: 86 to 274 s each on 16 vCPUs (AMD EPYC)."]}